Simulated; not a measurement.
{"formula": "CsReOF6", "space_group": "P2_1/c", "property": "orbital make-up of the electronic states", "method": {"name": "r²SCAN, with Löwdin's projections of the states", "program": "our DFT code", "known_error": "In our tests on 61 crystals, our DFT code and VASP agreed within 0.05 eV on a centre and 1 point on a share nine times in ten, but another choice of orbitals often changes a share by 10 to 60% of itself, and typically moves a centre by 0.1 eV, or by 0.3 for an early metal's d and 0.7 for a metal's p."}, "notes": ["Our DFT code projects the states on free atoms' orbitals, made orthogonal by Löwdin's method, and our own script averages over energy, so counts and shares are approximate.", "A shell's centre is the mean energy of the middle 80% of its filled states, over all its element's atoms, and its marks are the means around their 10% and 90% points. Its count includes its share of the bonds, so a formally empty shell has one too.", "What a shell has below the lowest energy that is counted, as in the 2s bands of N, O and F, is left out, so its count can be short.", "Energies are from the valence-band top, and states are counted down to −12 eV, or −17 for Cs 5p. A shell may have gaps between its marks, so its centre is a mean and needn't be a level. Weight in a distant band can pull a mark far out, and the centre too.", "The shares of the highest filled and the lowest empty state are means over any states that are degenerate with them. Those within 0.3 eV can differ, since a flatter band nearby can outweigh that state.", "The rest of the states lies in shells that aren't named, such as most elements' outer s, or in no orbital, as between the atoms. Most metals' empty p shells aren't projected on, so their neighbours' counts and shares take in part of that weight.", "The empty d shell of Cs isn't projected on, so the other atoms' shares take in part of that weight.", "These states are calculated without spin–orbit coupling, which would split Cs 5p and Re 5d.", "The remaining notes are on the crystal's structure and ground state.", "The gap of a halide in r²SCAN is typically 25 to 35% too narrow, by our tests.", "With spin–orbit coupling a gap in r²SCAN is usually too narrow, so it needn't be nearer the real one than the gap without."], "caution": "The crystal's structure or ground state is in some doubt; see the notes after the results.", "structure": {"cell": {"a": 8, "b": 7.17, "c": 10.706, "beta": 92.62}, "sites": [["Cs", "4e", 0.2134, 0.2325, 0.496], ["Re", "4e", 0.2809, 0.7069, 0.7464], ["O", "4e", 0.4195, 0.7335, 0.6349], ["F", "4e", 0.1095, 0.6123, 0.6328], ["F", "4e", 0.1239, 0.6673, 0.8754], ["F", "4e", 0.1435, 0.5901, 0.1915], ["F", "4e", 0.2949, 0.0606, 0.2437], ["F", "4e", 0.3502, 0.579, 0.3393], ["F", "4e", 0.4456, 0.6299, 0.87]], "relaxed_in": "r²SCAN", "starting_structure": "a calculated one from the Materials Project"}, "values": {"filled_shells": {"Cs 5p": {"electrons_per_atom": 6.0, "centre_eV": -4.04, "lower_mark_eV": -4.8, "upper_mark_eV": -2.9}, "Re 5d": {"electrons_per_atom": 3.5, "centre_eV": -5.0, "lower_mark_eV": -5.5, "upper_mark_eV": -4.0}, "O 2p": {"electrons_per_atom": 4.4, "centre_eV": -2.32, "lower_mark_eV": -4.9, "upper_mark_eV": -0.9}, "F 2p": {"electrons_per_atom": 5.5, "centre_eV": -2.22, "lower_mark_eV": -5.1, "upper_mark_eV": -0.6}}, "shares_within_0.3_eV_of_the_valence_band_top_percent": {"F 2p": 100}, "shares_within_0.3_eV_of_the_conduction_band_bottom_percent": {"Re 5d": 52, "O 2p": 27, "F 2p": 17, "the rest": 3}, "shares_of_the_highest_filled_state_percent": {"F 2p": 99, "the rest": 1}, "shares_of_the_lowest_empty_state_percent": {"Re 5d": 52, "O 2p": 28, "F 2p": 16, "the rest": 4}}, "ground_state": {"method": "r²SCAN", "program": "our DFT code", "energy_above_hull_meV_per_atom": 0, "magnetic_order": "none"}, "notes_on_the_results": {"notes": ["The highest energy at which Cs 5p holds most of the states is −3.59 eV, and the next band begins 0.45 eV above that.", "The remaining notes are on the crystal's structure and ground state.", "The crystal's relaxation moved far from the starting structure.", "The ground state's band edges weren't searched for again with spin–orbit coupling, so its gap with that may be too wide."]}, "run_times": {"this_property": ["Our DFT code, r²SCAN single point with density of states (36 atoms, 48 k-points, 336-point k-mesh for the density of states): 95 s on 16 vCPUs (AMD EPYC)."]}}